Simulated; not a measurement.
{"formula": "BiSb3Te6", "space_group": "R-3m", "property": "barrier to an ion's migration", "of": {"ion": "Bi", "charge": 3, "mechanism": "vacancy", "path": "the easiest"}, "method": {"name": "r²SCAN+rVV10 in a supercell, on paths from nudged elastic bands in the learned potential PET-OMat", "program": "The DFT code, with UPET 0.3.1 and ASE 3.30 for the paths"}, "notes": ["The barrier is the least energy, above the lowest form of one isolated vacancy, at which the hops that were found join into an endless path. The energy to make the vacancy, its binding to other defects, and zero-point motion are left out.", "The potential's own figures and the size corrections come from structures that the learned potential PET-OMat relaxed and DFT didn't. The potential was trained on PBE, and has no notion of charge.", "Each energy has its own size correction, for the strain between the defect and its periodic copies, which the potential finds in a cell of 320 atoms. By a sum over point charges, the charge's interaction with its copies makes the barrier too high by about 1.0 eV divided by the static permittivity, which wasn't calculated.", "Within one search, any second potential only recalculates the energies, with no atom moved, and its figures aren't given here.", "The search follows a limited number of forms and hops, and can miss a lower path.", "Fixed settings of the search for hops, unless a run says otherwise: BFGS relaxes the defect's forms to 0.015 eV/Å or for 150 steps, whichever comes first. Each hop is first relaxed halfway along, in up to 5 of the roomiest ways past the atoms in between. Only hops that may bear on a barrier, and a few more, get a band, by one of those ways. Another way gets one only if its middle lies below that band's top, so a lower way can be missed. A band starts with 5 to 9 images between its ends, and has springs of 1 eV/Å² and the improved tangent. FIRE moves it to 0.3 eV/Å or for 25 steps, and then, with its top image climbing and looser limits for the others, to 0.04 eV/Å or for 80 steps. A band that passes a resting place is split there. A top image that hasn't settled is then moved on its own, by BFGS. A hop is given up if its ends relax to other places, if over 0.12 eV/Å is left on its top image, or if an atom jumps over 2.2 Å between images. In a larger cell BFGS relaxes each form and saddle to 0.01 eV/Å or for 110 steps, with a saddle kept from moving along its band. Any band still running 120 minutes into the search is stopped, and so is any relaxation at 180 minutes.", "Fixed settings of DFT's correction of a hop: it takes up to 10 quasi-Newton steps, which start from the potential's force constants and move no atom over 0.2 Å. They end once the next is predicted to change the energy by under 0.02 eV, or 0.06 after the last that is allowed, and that change is added. A saddle whose first forces reach 0.15 eV/Å (rms) is also tested by a step off it, if any step is left.", "The values leave out spin–orbit coupling.", "The remaining notes are on the crystal's structure and ground state.", "The ground state's band edges weren't searched for again with spin–orbit coupling, so its gap with that may be too wide. The ground state's two gaps alone don't show whether spin–orbit coupling has inverted the bands.", "Without spin–orbit coupling, the gap in r²SCAN+rVV10 of a compound of Pb, Bi or Po can be far wider than the real one, as it is in PbTe and Bi₂Te₃.", "With spin–orbit coupling a gap in r²SCAN+rVV10 is usually too narrow, unless the bands are inverted, so it needn't be nearer the real one than the gap without."], "caution": "Some of these results are doubtful; see the notes after them.", "structure": {"cell": {"a": 8.628, "c": 31.106}, "sites": [["Bi", "6c", 0, 0, 0.3984], ["Sb", "18h", 0.1659, 0.8341, 0.9363], ["Te", "3a", 0, 0, 0], ["Te", "6c", 0, 0, 0.2162], ["Te", "9e", 0.5, 0, 0], ["Te", "18h", 0.1621, 0.8379, 0.1192]], "relaxed_in": "r²SCAN+rVV10", "starting_structure": "an ordered model of a disordered alloy, made by putting other elements into a structure from the Materials Project or the Crystallography Open Database and relaxing it with the learned potential PET-OMat"}, "values": {"barrier_by_its_own_sites_alone_eV": 1.8, "path_crosses_the_crystal": "in the ab plane", "hops_calculated_in_DFT": [{"between": "two Bi sites", "length_Å": 8.63, "direction": "along a", "saddle_above_the_lowest_form_eV": 1.8}], "neighbours_of_the_moving_ion": {"at_the_limiting_saddle": "4 Te at 2.84 to 3.06 Å and 2 Sb at 3.61 to 3.97 Å", "nearest_other_atom_there": "Te at 4.32 Å", "nearest_Te_when_it_is_on_its_lattice_site": "6 at 3.06 to 3.21 Å"}, "size_correction_in_the_barrier_eV": -0.43, "by_the_learned_potential_alone": {"barrier_by_its_own_sites_alone_eV": 2.12, "energies_along_the_limiting_hop_without_size_correction_eV": [0.0, 1.46, 2.16, 2.54, 1.7, 1.31, 1.65, 2.54, 2.18, 1.49, 0.0], "limiting_hop_bows_by_Å": 2.9}}, "ground_state": {"method": "r²SCAN+rVV10", "program": "dft", "energy_above_hull_meV_per_atom": 0, "magnetic_order": "none"}, "notes_on_the_results": {"notes": ["Only hops between Bi's own sites were tried, and the limiting one is 8.63 Å long, while Sb has like sites 4.31 Å from them. A path by way of those is probably lower, so this needn't be Bi's real barrier. In three zinc-blende alloys, an ion's barrier by such long hops was 1.7 to 2.3 times that by short ones, at a composition where it had most of the sites.", "The supercell has 80 atoms and repeats every 14.4 Å, with the crystal's lattice held. The vacancy is made by removing Bi³⁺, against a uniform background charge, so no polaron goes with it. A real vacancy may take a lower charge than that. PET-MAD was tried first, but didn't reach the saddle of a hop that might decide the barrier.", "As the potential relaxes it, the path of the 1.80 eV hop bows 2.9 Å, so there may be other ways between its ends, which weren't followed.", "In the potential, and before any correction for the cell's size, the limiting hop has a resting place on the way, 1.23 eV below the saddle.", "On the potential's vacancy and saddle, r²SCAN+rVV10 found forces of 0.16 eV/Å (rms). Relaxing them in r²SCAN+rVV10 moved atoms by up to 0.35 Å. That took 2 steps for the vacancy and 2 steps for the saddle.", "Of 3 candidate hops, the potential has a finished band for each. With no correction for the cell's size, it has the limiting hop's top at 2.54 eV. The lowest hops that this calculation left to the potential are one of 6.32 Å along c, with its top at 1.39 eV; one of 6.42 Å, at 3.25 eV.", "No barrier is given for all three directions, since DFT didn't settle the saddle in 10 steps from the learned potential's structure."]}, "run_times": {"this_property": ["The learned potential PET-MAD, relaxations and nudged elastic bands for a vacancy's hops, then single points of the smaller cell in PET-OMat (79 atoms, at least 1 path, minima and saddles relaxed again with 319 atoms): 11 min on 16 vCPUs (AMD EPYC).", "The learned potential PET-OMat, relaxations and nudged elastic bands for a vacancy's hops, then single points of the smaller cell in PET-MAD (79 atoms, at least 3 paths, minima and saddles relaxed again with 319 atoms): 36 min on 16 vCPUs (AMD EPYC).", "The learned potential PET-OMat, finite-difference Hessian to precondition DFT's steps, 2 runs (79 atoms): 51 s each on 4 vCPUs (AMD EPYC).", "r²SCAN+rVV10 single point, 7 runs (79 atoms, 4 k-points, charged cell): 19 to 44 s each on 16 vCPUs (AMD EPYC), summing to 3.5 min.", "Together these used 13 vCPU-hours."]}}